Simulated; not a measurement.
{"formula": "Fe4O5", "space_group": "Cmcm", "property": "infrared spectrum", "method": {"name": "r²SCAN+U (U = 2.5 eV on Fe), from the harmonic vibrations at Γ and the Born charges, with those charges from Berry phases, and with the electronic permittivity in HSE06", "program": "dft", "known_error": "In our tests of r²SCAN on 200 measured infrared and Raman lines of 41 crystals, half of the frequencies were within 1.6% and nine in ten within 7%, soft ones worst, but no intensity was compared with a measurement; none of those tests was on a magnet."}, "notes": ["In our tests HSE06's electronic permittivity was 5% below the measured one in MnO, and 7 to 25% below PBEsol+U's in four oxides.", "By symmetry, the optical modes are 8Ag + 5B1g + 3B2g + 8B3g, seen in Raman spectra alone; 9B1u + 9B2u + 5B3u, seen in infrared spectra alone; and 4Au, seen in neither.", "The magnetic order has less symmetry than the atoms, and the modes are averaged over its domains, so any splitting that it causes is left out.", "The lines are at their harmonic, transverse frequencies. Stability away from Γ wasn't calculated. Intensities are areas, averaged over directions and for a mole of the formula as it's written. A relative one has the largest as 100, and is null where symmetry forbids the line. Brackets give the direction of the field that is absorbed. Only the main shares of the kinetic energy are given. A line with no motion named may still stretch bonds.", "The remaining notes are on the crystal's structure and ground state.", "In our tests on oxides, the gap in r²SCAN with a U missed measured ones by 0.5 eV on average, and was about as often too wide as too narrow.", "r²SCAN+U can choose the wrong magnetic order, or give one to a crystal that really has none."], "caution": "The crystal's structure or ground state is in some doubt; see the notes after the results.", "structure": {"cell": {"a": 2.885, "b": 9.946, "c": 12.592}, "sites": [["Fe", "4a", 0, 0, 0], ["Fe", "4c", 0, 0.4944, 0.25], ["Fe", "8f", 0, 0.2625, 0.6156], ["O", "4c", 0, 0.8458, 0.25], ["O", "8f", 0, 0.0794, 0.1484], ["O", "8f", 0, 0.3654, 0.0358]], "relaxed_in": "r²SCAN+U (U = 2.5 eV on Fe)", "starting_structure": "a measured one from the Crystallography Open Database"}, "values": {"infrared_active_lines": 23, "strongest_line_cm-1": 293, "its_intensity_km_per_mol": 2123, "total_intensity_km_per_mol": 8088, "highest_polar_longitudinal_frequency_cm-1": 627, "lines": [{"frequency_cm-1": 47, "symmetry": "Au", "relative_intensity": null, "raman_active": false, "kinetic_energy": "Fe 74%, O 26%"}, {"frequency_cm-1": 84, "symmetry": "B1u (∥ c)", "relative_intensity": 0, "raman_active": false, "kinetic_energy": "Fe 74%, O 26%"}, {"frequency_cm-1": 92, "symmetry": "B1g", "relative_intensity": null, "raman_active": true, "kinetic_energy": "Fe 81%, O 19%"}, {"frequency_cm-1": 101, "symmetry": "Ag", "relative_intensity": null, "raman_active": true, "kinetic_energy": "Fe 76%, O 24%"}, {"frequency_cm-1": 120, "symmetry": "B3u (∥ a)", "relative_intensity": 3, "raman_active": false, "kinetic_energy": "Fe 86%"}, {"frequency_cm-1": 138, "symmetry": "B2g", "relative_intensity": null, "raman_active": true, "kinetic_energy": "Fe 91%"}, {"frequency_cm-1": 148, "symmetry": "B2u (∥ b)", "relative_intensity": 2, "raman_active": false, "kinetic_energy": "Fe 88%"}, {"frequency_cm-1": 151, "symmetry": "B1g", "relative_intensity": null, "raman_active": true, "kinetic_energy": "Fe 96%"}, {"frequency_cm-1": 158, "symmetry": "B1u (∥ c)", "relative_intensity": 3, "raman_active": false, "kinetic_energy": "Fe 93%"}, {"frequency_cm-1": 169, "symmetry": "Au", "relative_intensity": null, "raman_active": false, "kinetic_energy": "Fe 96%"}, {"frequency_cm-1": 170, "symmetry": "B3u (∥ a)", "relative_intensity": 0, "raman_active": false, "kinetic_energy": "Fe 97%"}, {"frequency_cm-1": 176, "symmetry": "B3g", "relative_intensity": null, "raman_active": true, "kinetic_energy": "Fe 80%, O 20%"}, {"frequency_cm-1": 183, "symmetry": "B2u (∥ b)", "relative_intensity": 3, "raman_active": false, "kinetic_energy": "Fe 68%, O 32%"}, {"frequency_cm-1": 197, "symmetry": "B3g", "relative_intensity": null, "raman_active": true, "kinetic_energy": "Fe 94%"}, {"frequency_cm-1": 215, "symmetry": "B3g", "relative_intensity": null, "raman_active": true, "kinetic_energy": "Fe 83%, O 17%"}, {"frequency_cm-1": 226, "symmetry": "Ag", "relative_intensity": null, "raman_active": true, "kinetic_energy": "Fe 93%"}, {"frequency_cm-1": 229, "symmetry": "B1u (∥ c)", "relative_intensity": 32, "raman_active": false, "kinetic_energy": "Fe 56%, O 44%"}, {"frequency_cm-1": 237, "symmetry": "B2u (∥ b)", "relative_intensity": 0, "raman_active": false, "kinetic_energy": "Fe 92%"}, {"frequency_cm-1": 251, "symmetry": "B1g", "relative_intensity": null, "raman_active": true, "kinetic_energy": "O 90%"}, {"frequency_cm-1": 254, "symmetry": "B3u (∥ a)", "relative_intensity": 5, "raman_active": false, "kinetic_energy": "O 89%"}, {"frequency_cm-1": 275, "symmetry": "Au", "relative_intensity": null, "raman_active": false, "kinetic_energy": "O 84%, Fe 16%", "motion": "stretches Fe–O"}, {"frequency_cm-1": 275, "symmetry": "B2g", "relative_intensity": null, "raman_active": true, "kinetic_energy": "O 93%", "motion": "stretches Fe–O"}, {"frequency_cm-1": 286, "symmetry": "Ag", "relative_intensity": null, "raman_active": true, "kinetic_energy": "O 70%, Fe 30%"}, {"frequency_cm-1": 288, "symmetry": "B3g", "relative_intensity": null, "raman_active": true, "kinetic_energy": "O 80%, Fe 20%"}, {"frequency_cm-1": 289, "symmetry": "B1u (∥ c)", "relative_intensity": 2, "raman_active": false, "kinetic_energy": "Fe 79%, O 21%"}, {"frequency_cm-1": 292, "symmetry": "Ag", "relative_intensity": null, "raman_active": true, "kinetic_energy": "Fe 87%"}, {"frequency_cm-1": 293, "symmetry": "B3u (∥ a)", "relative_intensity": 100, "raman_active": false, "kinetic_energy": "O 80%, Fe 20%", "motion": "stretches Fe–O"}, {"frequency_cm-1": 297, "symmetry": "B1g", "relative_intensity": null, "raman_active": true, "kinetic_energy": "O 88%", "motion": "stretches Fe–O"}, {"frequency_cm-1": 316, "symmetry": "B2u (∥ b)", "relative_intensity": 32, "raman_active": false, "kinetic_energy": "Fe 64%, O 36%"}, {"frequency_cm-1": 322, "symmetry": "B1u (∥ c)", "relative_intensity": 31, "raman_active": false, "kinetic_energy": "Fe 69%, O 31%"}, {"frequency_cm-1": 340, "symmetry": "B2u (∥ b)", "relative_intensity": 15, "raman_active": false, "kinetic_energy": "Fe 52%, O 48%"}, {"frequency_cm-1": 373, "symmetry": "B1u (∥ c)", "relative_intensity": 29, "raman_active": false, "kinetic_energy": "O 65%, Fe 35%", "motion": "stretches Fe–O"}, {"frequency_cm-1": 378, "symmetry": "B3g", "relative_intensity": null, "raman_active": true, "kinetic_energy": "O 96%", "motion": "stretches Fe–O"}, {"frequency_cm-1": 382, "symmetry": "B2u (∥ b)", "relative_intensity": 53, "raman_active": false, "kinetic_energy": "O 66%, Fe 34%", "motion": "stretches Fe–O"}, {"frequency_cm-1": 401, "symmetry": "Au", "relative_intensity": null, "raman_active": false, "kinetic_energy": "O 87%", "motion": "stretches Fe–O"}, {"frequency_cm-1": 402, "symmetry": "B3u (∥ a)", "relative_intensity": 33, "raman_active": false, "kinetic_energy": "O 87%", "motion": "stretches Fe–O"}, {"frequency_cm-1": 403, "symmetry": "B1u (∥ c)", "relative_intensity": 21, "raman_active": false, "kinetic_energy": "O 93%", "motion": "stretches Fe–O"}, {"frequency_cm-1": 409, "symmetry": "Ag", "relative_intensity": null, "raman_active": true, "kinetic_energy": "O 88%", "motion": "stretches Fe–O"}, {"frequency_cm-1": 430, "symmetry": "B2g", "relative_intensity": null, "raman_active": true, "kinetic_energy": "O 98%", "motion": "stretches Fe–O"}, {"frequency_cm-1": 431, "symmetry": "B1g", "relative_intensity": null, "raman_active": true, "kinetic_energy": "O 98%", "motion": "stretches Fe–O"}, {"frequency_cm-1": 462, "symmetry": "B1u (∥ c)", "relative_intensity": 0, "raman_active": false, "kinetic_energy": "O 95%", "motion": "stretches Fe–O"}, {"frequency_cm-1": 479, "symmetry": "Ag", "relative_intensity": null, "raman_active": true, "kinetic_energy": "O 99%", "motion": "stretches Fe–O"}, {"frequency_cm-1": 480, "symmetry": "B3g", "relative_intensity": null, "raman_active": true, "kinetic_energy": "O 97%", "motion": "stretches Fe–O"}, {"frequency_cm-1": 491, "symmetry": "B2u (∥ b)", "relative_intensity": 0, "raman_active": false, "kinetic_energy": "O 90%", "motion": "stretches Fe–O"}, {"frequency_cm-1": 532, "symmetry": "B2u (∥ b)", "relative_intensity": 9, "raman_active": false, "kinetic_energy": "O 93%", "motion": "stretches Fe–O"}, {"frequency_cm-1": 534, "symmetry": "B1u (∥ c)", "relative_intensity": 1, "raman_active": false, "kinetic_energy": "O 91%", "motion": "stretches Fe–O"}, {"frequency_cm-1": 546, "symmetry": "B3g", "relative_intensity": null, "raman_active": true, "kinetic_energy": "O 89%", "motion": "stretches Fe–O"}, {"frequency_cm-1": 546, "symmetry": "Ag", "relative_intensity": null, "raman_active": true, "kinetic_energy": "O 100%", "motion": "stretches Fe–O"}, {"frequency_cm-1": 579, "symmetry": "B3g", "relative_intensity": null, "raman_active": true, "kinetic_energy": "O 95%", "motion": "stretches Fe–O"}, {"frequency_cm-1": 596, "symmetry": "B2u (∥ b)", "relative_intensity": 6, "raman_active": false, "kinetic_energy": "O 90%", "motion": "stretches Fe–O"}, {"frequency_cm-1": 605, "symmetry": "Ag", "relative_intensity": null, "raman_active": true, "kinetic_energy": "O 99%", "motion": "stretches Fe–O"}]}, "ground_state": {"method": "r²SCAN+U", "program": "dft", "energy_above_hull_meV_per_atom": 68, "magnetic_order": "antiferromagnetic", "kind_of_order_is_decided_in_this_method": false}, "notes_on_the_results": {"notes": ["The Born charges, as means over directions and each element's atoms, are 3.08 for Fe and −2.46 for O.", "The remaining notes are on the crystal's structure and ground state.", "An atom of Fe has a shortest bond of 2.03 Å, against 2.20 in the starting structure.", "The lowest calculated mixture of competing phases rests on the fitted energy of Fe, with which that metal's compounds are usually off by 0.1 eV for each of its atoms, and seldom by over 0.3. Alloys and other metal-rich compounds of Fe are left out in r²SCAN+U, and one of them might lower the mixture.", "The magnetic order is undecided, since the lowest states are too close to rank with confidence.", "In its magnetic order, a distortion shifts atoms by up to 0.03 Å, which is averaged out in the structure that is given."]}, "run_times": {"this_property": ["r²SCAN+U finite-difference Γ-point phonons with their ground state (36 atoms, 72 k-points, spin-polarised): 2.5 h on 16 vCPUs (AMD EPYC).", "r²SCAN+U single point with Berry-phase polarisation, 30 runs (36 atoms, 147 k-points, spin-polarised): 7.1 to 18 min each on 16 vCPUs (AMD EPYC), summing to 7.0 h.", "HSE06 single point (36 atoms, 24 k-points, spin-polarised): 21 min on 16 vCPUs (AMD EPYC).", "HSE06 DFPT permittivity and Born charges with their ground state (36 atoms, 24 k-points, spin-polarised): 2.1 h on 32 vCPUs (AMD EPYC).", "Together these used 224 vCPU-hours."]}}